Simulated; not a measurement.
{"formula": "HfVAl2", "space_group": "P4/mmm", "property": "altermagnetism and spin splitting", "method": {"name": "r²SCAN", "program": "dft", "known_error": "Its classing of a given order agreed with a second analysis for all 137 antiferromagnets in our tests, so it is as sure as the calculated order and structure."}, "notes": ["The values leave out spin–orbit coupling.", "The remaining notes are on the crystal's structure and ground state.", "r²SCAN can give a metal moments that are too large, or that the real one lacks, and can choose the wrong order."], "structure": {"cell": {"a": 4.028, "c": 4.104}, "sites": [["Hf", "1a", 0, 0, 0], ["V", "1c", 0.5, 0.5, 0], ["Al", "2e", 0, 0.5, 0.5]], "relaxed_in": "r²SCAN", "starting_structure": "a calculated one from the Alexandria database"}, "values": {"is_altermagnet": false, "largest_spin_moment_within_a_sphere_μB": 1.48}, "ground_state": {"method": "r²SCAN", "program": "dft", "energy_above_hull_meV_per_atom": 114, "magnetic_order": "antiferromagnetic"}, "notes_on_the_results": {"notes": ["In the calculated order, spins are parallel out to 4.03 Å, and opposed in all of the V–V pairs at 4.10 Å and in none at 5.70 Å. The real crystal's pattern can be another.", "It isn't an altermagnet, since a translation takes one spin's atoms to the other's, which makes the two spins' bands the same at every k-point. None of the orders that were searched is one."]}}